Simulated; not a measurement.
{"formula": "CaMn4O8", "space_group": "C2/m", "property": "orbital make-up of the electronic states", "method": {"name": "r²SCAN+U (U = 1.7 eV on Mn), with Löwdin's projections of the states", "program": "our DFT code", "known_error": "In our tests on eleven compounds of Cr to Ni, VASP's U, which acts on other orbitals than our DFT code's, gave the d states 1 to 9 points more of the valence edge, in one made the lowest empty state another band's, and moved the d states' centre up by up to 0.4 eV and the anion's p down by up to 0.6 in the five where those were compared, while another choice of orbitals often changes a share by 10 to 60% of itself."}, "notes": ["Our DFT code projects the states on free atoms' orbitals, made orthogonal by Löwdin's method, and our own script averages over energy, so counts and shares are approximate.", "A shell's centre is the mean energy of the middle 80% of its filled states, over all its element's atoms, and its marks are the means around their 10% and 90% points. Its count includes its share of the bonds, so a formally empty shell has one too.", "What a shell has below the lowest energy that is counted, as in the 2s bands of N, O and F, is left out, so its count can be short.", "Energies are from the valence-band top, and states are counted down to −12 eV. A shell may have gaps between its marks, so its centre is a mean and needn't be a level. Weight in a distant band can pull a mark far out, and the centre too.", "The U lowers the filled states of the shell that it acts on and raises the empty ones, so these figures depend on its size.", "The shares of the highest filled and the lowest empty state are means over any states that are degenerate with them. Those within 0.3 eV can differ, since a flatter band nearby can outweigh that state.", "The rest of the states lies in shells that aren't named, such as most elements' outer s, or in no orbital, as between the atoms. Most metals' empty p shells aren't projected on, so their neighbours' counts and shares take in part of that weight.", "The empty d shell of Ca is projected on for the shares, and not for the counts.", "The d shell of Ca is wide enough to take in part of the neighbours' states, so its weight in the filled states can be too high.", "The remaining notes are on the crystal's structure and ground state.", "In our tests on oxides, the gap in r²SCAN with a U missed measured ones by 0.5 eV on average, and was about as often too wide as too narrow.", "r²SCAN+U can choose the wrong magnetic order, or give one to a crystal that really has none."], "caution": "The crystal's structure or ground state is in some doubt; see the notes after the results.", "values": {"filled_shells": {"Mn 3d": {"electrons_per_atom": 4.8, "centre_eV": -4.39, "lower_mark_eV": -6.6, "upper_mark_eV": -1.9}, "O 2p": {"electrons_per_atom": 5.0, "centre_eV": -3.73, "lower_mark_eV": -6.0, "upper_mark_eV": -1.7}}, "shares_within_0.3_eV_of_the_valence_band_top_percent": {"O 2p": 62, "Mn 3d": 34, "Ca 3d": 1, "the rest": 3}, "shares_within_0.3_eV_of_the_conduction_band_bottom_percent": {"Mn 3d": 54, "O 2p": 37, "Ca 3d": 1, "the rest": 8}, "shares_of_the_highest_filled_state_percent": {"O 2p": 65, "Mn 3d": 33, "the rest": 2}, "shares_of_the_lowest_empty_state_percent": {"Mn 3d": 53, "O 2p": 38, "the rest": 9}, "other_spins_edge_below_the_valence_band_top_eV": 1.53, "other_spins_edge_above_the_conduction_band_bottom_eV": 0.62, "top_and_bottom_have_opposite_spins": false}, "structure": {"cell": {"a": 10.62, "b": 5.68, "c": 7.36, "beta": 130.17}, "sites": [["Ca", "2a", 0, 0, 0], ["Mn", "4h", 0, 0.2516, 0.5], ["Mn", "4i", 0.2616, 0, 0.5206], ["O", "4i", 0.0238, 0, 0.3476], ["O", "4i", 0.4859, 0, 0.6629], ["O", "8j", 0.2235, 0.2387, 0.306]], "relaxed_in": "r²SCAN+U (U = 1.7 eV on Mn)", "starting_structure": "a calculated one from the Alexandria database"}, "ground_state": {"method": "r²SCAN+U", "program": "our DFT code", "energy_above_hull_meV_per_atom": 38, "magnetic_order": "ferromagnetic", "kind_of_order_is_decided_in_this_method": false}, "notes_on_the_results": {"notes": ["The remaining notes are on the crystal's structure and ground state.", "The magnetic order is undecided, since the lowest states are too close to rank with confidence.", "The gap depends on the order: in r²SCAN+U and on the same k-points, another state, with opposed spins and no net moment, has a gap that is 0.11 eV wider.", "The electrons with a U may settle in several states, and this is the lowest that a search found in this cell."]}, "run_times": {"this_property": ["Our DFT code, r²SCAN+U single point with density of states, 2 runs (13 atoms, 6×6×6 k-mesh, 12×12×12 k-mesh for the density of states, spin-polarised): 70 to 73 s each on 16 vCPUs (AMD EPYC).", "Of these, the runs added for the analysis of the shells (methods run: r²SCAN+U) used 19 vCPU-minutes.", "Of these, the runs added for the analysis of the band edges (methods run: r²SCAN+U) used 19 vCPU-minutes.", "A calculation may also rest on runs that weren't added for it."]}}